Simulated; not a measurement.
{"formula": "Ag3SiF7", "space_group": "Cm", "property": "surface energy and band edges", "of": {"face": "(1 1 1)", "terminations": ["Ag (out of AgF), with F at 0.12 Å beneath it as cut", "F (out of AgF), with Ag at 0.92 Å beneath it as cut"]}, "method": {"name": "r²SCAN on a slab", "program": "dft"}, "notes": ["The cut shares one plane's atoms unevenly between the two sides, and a face that ends in a whole plane can have very different values.", "The cut breaks 13.7 Ag–F (2.40 to 2.66 Å) bonds per nm², besides 9.1 Ag–F (2.67 to 2.77 Å) contacts, for the two new faces together.", "The slab's two sides differ, so its energy and stress are their means, and any pair of numbers is in the order of the terminations.", "The slab is bare and stoichiometric. A learned potential (PET-OMat) chose its cut.", "The remaining notes are on the crystal's structure and ground state.", "r²SCAN puts Cu's and Ag's filled d levels too high, so such a compound's gap is typically 1 to 2 eV too narrow, and can close."], "caution": "Some of these results are doubtful; see the notes after them.", "values": {"mean_surface_energy_J_per_m2": null, "ionisation_energy_eV": null, "electron_affinity_eV": null}, "structure": {"cell": {"a": 7.152, "b": 7.198, "c": 5.945, "beta": 111.52}, "sites": [["Ag", "2a", 0, 0, 0], ["Ag", "4b", 0.0599, 0.2254, 0.4437], ["Si", "2a", 0.5027, 0, 0.9668], ["F", "2a", -0.0767, 0, 0.5881], ["F", "2a", 0.3993, 0, 0.1877], ["F", "2a", 0.6093, 0, 0.7573], ["F", "4b", 0.168, 0.3337, 0.1284], ["F", "4b", 0.3427, 0.1677, 0.8193]], "relaxed_in": "r²SCAN", "starting_structure": "a calculated one from the Alexandria database", "slab": {"atoms": 66, "thickness_A": 19.5, "surface_cell": {"a": 5.07, "b": 9.34, "gamma": 67.5}}}, "ground_state": {"method": "r²SCAN", "program": "dft", "energy_above_hull_meV_per_atom": 26, "magnetic_order": "none"}, "notes_on_the_results": {"notes": ["As cut, the slab has an electric field inside, from a polar cut or from charge that passes between its sides, and it wasn't relaxed. Another termination of this face needn't have one. Such a field tilts a slab's levels, and makes its energy depend on its thickness. So its figures are unreliable, and none is given as a value.", "The remaining notes are on the crystal's structure and ground state.", "The crystal's relaxation moved far from the starting structure."], "on_the_method": {"known_error": "None applies, since it gives no value."}}, "run_times": {"this_property": ["The learned potential PET-OMat, first guess at the structure, which DFT may not use (11 atoms): 11 s on 4 vCPUs (AMD EPYC).", "The learned potential PET-OMat, screening and relaxations of candidate slabs, 6 runs (at most 128 atoms): from 2.1 min (1 face) to 7.6 min (13 faces) on 16 vCPUs, summing to 22 min.", "r²SCAN single point, 26 runs: from 22 s (66 atoms, 12 k-points, cell with vacuum) to 9.8 min (77 atoms, 72 k-points, cell with vacuum) on 16 vCPUs, summing to 78 min.", "r²SCAN single point, 7 runs: from 15 s (11 atoms, 80 k-points) to 46 s (44 atoms, 6 k-points, cell with vacuum) on 4 vCPUs (Intel Xeon), summing to 2.5 min.", "r²SCAN relaxation in a fixed cell, 2 runs (9 k-points, cell with vacuum): 62 s (44 atoms, 12 steps) and 97 s (66 atoms, 9 steps) on 16 vCPUs (Intel Xeon).", "r²SCAN single point with band energies (66 atoms, 12 k-points, bands at 29 k-points, cell with vacuum): 2.4 min on 16 vCPUs (Intel Xeon).", "r²SCAN single point with band energies, 2 runs (11 atoms, bands at 1 k-point): 11 s (45 k-points) and 14 s (75 k-points) on 4 vCPUs (Intel Xeon).", "HSE06 single point with band energies (11 atoms, 75 k-points, bands at 2 k-points): 26 s on 16 vCPUs (Intel Xeon).", "HSE06 single point (44 atoms, 6 k-points, cell with vacuum): 2.1 min on 16 vCPUs (Intel Xeon).", "Together these used 29 vCPU-hours.", "These runs were for 10 cuts of its faces together."]}}